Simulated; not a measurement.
{"subject": "Diffusion of one B adatom on bare MgO(100)", "series": ["Adatoms on bare MgO(100), in which the adatom changes", "B adatoms on bare faces of compounds and semiconductors, in which the substrate changes"], "substrate": "The cell has Mg₄₈O₄₈ and one adatom, in 11.87 × 11.87 Å at 90°, and is 19.7 Å high. The slab was cut from the bulk crystal, with 3 planes, of which the lowest is held. Its back is bare. Its lattice constants are r²SCAN+rVV10's. The clean slab was relaxed in each semilocal method, also from one random shake, which found nothing lower by over 0.02 eV.", "method": {"r²SCAN+rVV10": "Plane-wave PAW in the DFT code, with a cutoff of 570 eV (the middle of a smooth one), 2 × 2 k-points shifted off Γ, Gaussian smearing of 0.01 eV extrapolated to zero, and a dipole correction. Spin is collinear, with a free moment. Each site and saddle is converged to 0.03 eV/Å on DFT's own forces, and each saddle's DFT curvature along its path is negative or nearly zero, unless a doubt says otherwise. Forces had an SCF tolerance of 1e-6 eV an atom, which is looser than the default. Each energy had the default, and the program's search for lower electronic states.", "rev-vdW-DF2": "Converged in the same way in the same cell, with a cutoff of 510 eV. Its points began at r²SCAN+rVV10's, and it had no search of its own for other sites or paths.", "PBEsol": "Converged in the same way in the same cell, with a cutoff of 510 eV. Its points began at r²SCAN+rVV10's, and it had no search of its own for other sites or paths.", "HSE06+D3(BJ)": "Single points on r²SCAN+rVV10's structures, at 510 eV, with the search for lower electronic states. D3 has its published weights, under which its coefficients can jump along a path, so the barriers are HSE06's without it. Only each route's highest saddle was repeated.", "search": "The learned potential PET-MAD-S v1.6.0, corrected to this case's 21 r²SCAN+rVV10 points, proposed the structures. From 6 unlike places it found 1 site and traced 1 path between sites. Exchange with the surface's atoms isn't covered. Every energy here is DFT's, but which sites a saddle joins, and the stability of each point in other directions, rest on that corrected potential. One more round let routes stop at minima beneath the surface that lie above the lowest site, and gave no clearly lower route on the corrected potential.", "left_out": "The energies have no zero-point or thermal part, and no spin–orbit coupling. The cell is neutral, and the surface has no defects but those named."}, "known_errors": ["Against 87 measured barriers on flat faces, mostly of metals, r²SCAN+rVV10's median error is 26% (0.08 eV), more often too high than too low, which misses our mark of 20%. Between cases that share an adatom or a substrate and differ by over 0.1 eV, it has the right order in 169 of 186 pairs, with a mean error of 47% of the mean difference. The measurements have errors too, and those of different laboratories sometimes differ severalfold. Only 9 of them aren't on metals (Ge(001), Si(001), TiO2(110), graphene), and there the median error is 31% (0.09 eV), or 26% in PBEsol.", "Against 26 measured adsorption energies of metal atoms, nearly all on metals, r²SCAN+rVV10's median error is 26% (0.53 eV; always guessing the measured median gives 15%), and it binds too strongly in 21. That misses our mark of 10%.", "A harder search from other starts, begun on another potential, was made for 19 random cases of this sort (4 slower ones, on the less symmetric faces above all, had not ended, and may do worse). It changed 1 of 18 barriers by over 0.03 eV (+0.12 eV), and 3 more had a value in only one of the searches. Rearranged structures are only met by chance, and it met one over 0.1 eV below the usual search's lowest in 4 of those cases. In one its lowest site was 0.1 eV (3%) lower.", "Thicker or wider slabs of this sort weren't tried with an adatom."], "meanings": "An adsorption energy is from the clean slab and the free atom, and is negative where the atom binds. A barrier for hopping is the highest saddle on the lowest route that was found from the adatom's lowest site to a copy of it, less that site's energy. A structure counts as rearranged, and not as a site, if an atom of the slab has left its place, or if the adatom lies over 2 Å below where it would touch the slab from above (by covalent radii).", "energies_eV": {"barrier for hopping, in the easiest direction": {"r²SCAN+rVV10": 1.306, "rev-vdW-DF2": 1.228, "PBEsol": 1.219, "HSE06": 1.38}, "adsorption energy": {"r²SCAN+rVV10": -2.682, "rev-vdW-DF2": -2.513, "PBEsol": -2.838, "HSE06+D3(BJ)": -2.695}}, "agreement_between_methods": ["The barrier for hopping spans 0.161 eV among these 4 methods, or 13% of their mean size.", "The adsorption energy spans 0.325 eV among these 4 methods, or 12% of their mean size.", "They agree on the sign of each energy that more than one of them gives."], "rates_per_second": {"about": "At 25, 100, 250 and 400 °C, for crossing one copy of that saddle from the site that its barrier counts from, by transition-state theory with no tunnelling or recrossing. Every method takes r²SCAN+rVV10's prefactors, which treat the adatom alone, on a held slab, as a quantum harmonic oscillator. The prefactors haven't been checked against measurements, and an error of 0.1 eV in a barrier changes a rate 49-fold at 25 °C and 5.6-fold at 400 °C.", "hopping, in the easiest direction": {"prefactor": "1.8e13, 1.5e13, 1.3e13, 1.2e13 (from vibrations of 7.5, 7.9 and 25.2 THz at the site, and 10.6 and 12.5 THz across the saddle)", "r²SCAN+rVV10": "1.5e-9, 3.5e-5, 3.5e0, 2.1e3", "rev-vdW-DF2": "3.1e-8, 4.0e-4, 2.0e1, 8.0e3", "PBEsol": "4.4e-8, 5.2e-4, 2.4e1, 9.3e3", "HSE06": "8.4e-11, 3.5e-6, 6.7e-1, 5.8e2", "fastest_over_slowest": "5.3e2, 1.5e2, 36, 16"}}, "routes_in_r²SCAN+rVV10": {"barrier for hopping, in the easiest direction": "Routes of this height span the whole plane. On the corrected potential one of them has 1 move, of 3.0 Å, and advances by (-3.0, 0.0) Å."}, "sites_and_saddles_in_r²SCAN+rVV10": {"lowest site": {"nearest_neighbours_A": "1 O at 1.37", "height_over_the_clean_slab's_outermost_atom_A": 1.38, "most_displaced_atom_of_the_slab": "Mg, by 0.17 Å", "adatom's_Bader_charge_e": 0.11, "adatom's_Hirshfeld_moment_muB": 0.48, "cell's_moment_muB": 1.0, "highest_filled_and_lowest_empty_level_at_the_sampled_k_points_from_the_vacuum_eV": {"r²SCAN+rVV10": [-2.81, -1.96], "HSE06+D3(BJ)": [-3.04, -1.72]}, "atoms_around_the_adatom_A": "B 0.00 0.00 0.00; O 0.00 0.00 -1.37; Mg -1.55 1.55 -1.28; Mg 1.55 -1.55 -1.28; Mg 1.59 1.59 -1.41; Mg -1.59 -1.59 -1.41; O -2.97 -0.02 -1.40; O 2.97 0.02 -1.40; O 0.02 2.97 -1.40; O -0.02 -2.98 -1.40; Mg 0.00 0.00 -3.54; O -1.47 1.47 -3.47; O 1.47 -1.47 -3.47; O 1.48 1.48 -3.48; O -1.48 -1.48 -3.48"}, "saddle of the hop": {"energy_over_the_lowest_site_eV": 1.306, "nearest_neighbours_A": "1 O at 2.00, 1 O at 2.01, 2 Mg at 2.25", "height_over_the_clean_slab's_outermost_atom_A": 1.48, "most_displaced_atom_of_the_slab": "Mg, by 0.18 Å", "adatom's_Bader_charge_e": -0.24, "adatom's_Hirshfeld_moment_muB": 0.57, "cell's_moment_muB": 1.0, "highest_filled_and_lowest_empty_level_at_the_sampled_k_points_from_the_vacuum_eV": {"r²SCAN+rVV10": [-3.66, -1.7], "HSE06+D3(BJ)": [-4.02, -1.57]}, "adatom's_rough_share_of_the_motion_along_the_path": 0.89, "atoms_around_the_adatom_A": "B 0.00 0.00 0.00; O -1.41 0.00 -1.43; O 1.41 0.00 -1.43; Mg 0.00 1.66 -1.51; Mg 0.00 -1.66 -1.51; Mg -2.96 -1.51 -1.50; Mg -2.96 1.51 -1.49; Mg 2.97 1.51 -1.50; Mg 2.97 -1.51 -1.50; O -1.50 3.01 -1.52; O -1.50 -3.01 -1.52; O 1.50 3.01 -1.52; O 1.50 -3.01 -1.52; Mg -1.46 0.00 -3.59; Mg 1.46 0.00 -3.59; O 0.00 1.49 -3.60; O 0.00 -1.49 -3.60"}}, "clean_surface": {"band_edges_on_a_Γ_centred_2x2_mesh_from_the_vacuum_eV": {"r²SCAN+rVV10": [-5.46, -1.36], "HSE06+D3(BJ)": [-6.11, -1.22]}, "the_same_at_the_k_points_of_the_adatom's_runs,_which_can_miss_the_edges": {"r²SCAN+rVV10": [-5.54, -1.15], "HSE06+D3(BJ)": [-6.19, -1.01]}}, "free_atom": {"moment_muB": {"r²SCAN+rVV10": 1.0, "rev-vdW-DF2": 1.0, "PBEsol": 1.0, "HSE06+D3(BJ)": 1.0}}, "run_times": ["r²SCAN+rVV10 relaxation of a clean slab (96 atoms): 101 s on 16 vCPUs (AMD EPYC).", "search for sites and paths on the learned potential PET-MAD-S v1.6.0 (97 atoms): 81 s on 8 vCPUs (AMD EPYC).", "r²SCAN+rVV10 single points that steer the search in the DFT code, 2 runs (97 atoms): 21 to 33 s each on one H100.", "search for sites and paths on the learned potential PET-MAD-S v1.6.0, corrected to the DFT points so far, 3 runs (97 atoms): 96 to 201 s each on 8 vCPUs (AMD EPYC, Intel Xeon).", "r²SCAN+rVV10 points that settle a minimum, and its search for lower states, in the DFT code (97 atoms): 108 s on one H100.", "r²SCAN+rVV10 points that settle a saddle, and its search for lower states, in the DFT code (97 atoms): 94 s on one H100.", "r²SCAN+rVV10 single point of a clean slab, with the search for lower states, in the DFT code (96 atoms): 78 s on 16 vCPUs (AMD EPYC).", "r²SCAN+rVV10 states of a free atom in the DFT code (1 atoms): 679 s on 8 vCPUs (AMD EPYC).", "r²SCAN+rVV10 single point of a clean slab, for its band edges, in the DFT code (96 atoms): 11 s on one H200.", "r²SCAN+rVV10 single points for the adatom's vibrations in the DFT code, 2 runs (97 atoms): 26 to 31 s each on one H100.", "rev-vdW-DF2 relaxation of a clean slab, 2 runs (96 atoms): 23 to 86 s each on 16 vCPUs (AMD EPYC).", "rev-vdW-DF2 single point of a clean slab, with the search for lower states, in the DFT code (96 atoms): 56 s on 16 vCPUs (AMD EPYC).", "rev-vdW-DF2 states of a free atom in the DFT code (1 atoms): 154 s on 8 vCPUs (AMD EPYC 9755).", "rev-vdW-DF2 points that settle a minimum, and its search for lower states, in the DFT code (97 atoms): 36 s on one H100.", "rev-vdW-DF2 points that settle a saddle, and its search for lower states, in the DFT code (97 atoms): 49 s on one H100.", "PBEsol relaxation of a clean slab, 2 runs (96 atoms): 11 to 59 s each on 16 vCPUs (AMD EPYC).", "PBEsol single point of a clean slab, with the search for lower states, in the DFT code (96 atoms): 64 s on 16 vCPUs (AMD EPYC).", "PBEsol states of a free atom in the DFT code (1 atoms): 92 s on 8 vCPUs (AMD EPYC).", "PBEsol points that settle a minimum, and its search for lower states, in the DFT code (97 atoms): 43 s on one H100.", "PBEsol points that settle a saddle, and its search for lower states, in the DFT code (97 atoms): 66 s on one H100.", "HSE06+D3(BJ) single point of a clean slab, with the search for lower states, in the DFT code (96 atoms): 37 s on one H200.", "HSE06+D3(BJ) states of a free atom in the DFT code (1 atoms): 229 s on 8 vCPUs (Intel Xeon).", "HSE06+D3(BJ) single point of a clean slab, for its band edges, in the DFT code (96 atoms): 11 s on one H200.", "HSE06+D3(BJ) single points, with the search for lower states, in the DFT code (97 atoms): 83 s on one H100."]}